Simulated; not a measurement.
{"series": "Splitting the dimer of M(iBu)3, in the gas", "what_changes": "the central atom, M", "about": "These values are gathered from the members' own records, and the series may have further members that aren't given here. A pair of members is compared in the methods that have both. The methods disagree on it if two put it in opposite orders, each by more than any stated margin, and it's otherwise too close to tell if one is within that margin. Signs are counted likewise. A percentage is null where the mean size is within the margin. Agreement between methods doesn't show that they're right.", "quantities": [{"quantity": "the reaction's enthalpy at 298 K, in kJ/mol", "methods_and_checks": ["Single points, in Gaussian bases, on PBE0-D3(BJ) structures, with shared vibrational and spin–orbit terms. CCSD(T) is in a triple-zeta basis, with MP2's correction to quadruple zeta. A member may never have been made. The check that follows covers only the members that are marked as within it. On 20 measured enthalpies of splitting dimers (halides of Li, Na, K, Al, Ga, In, Sn and Fe, and Al2Me6), ωB97M-V is off by a mean of 5 kJ/mol (3.1%), and passes the marks that were set beforehand."], "members": [{"member": "Sc(iBu)3", "note": "The dimer is bridged by 2 iBu.", "ωB97M-V": 191.0, "PBE0-D3(BJ)": 190.2, "r²SCAN-D4": 174.2, "ωB97M(2)": 194.5}, {"member": "Y(iBu)3", "note": "The dimer is bridged by 2 iBu.", "ωB97M-V": 198.8, "PBE0-D3(BJ)": 196.7, "r²SCAN-D4": 189.5, "ωB97M(2)": 197.0}, {"member": "La(iBu)3", "note": "The dimer is bridged by 4 iBu.", "ωB97M-V": 180.3, "PBE0-D3(BJ)": 164.0, "r²SCAN-D4": 157.3, "ωB97M(2)": 183.3}, {"member": "B(iBu)3", "note": "The lowest dimer found is a loose pair, with no bonded bridge.", "ωB97M-V": 32.1, "PBE0-D3(BJ)": 28.8, "r²SCAN-D4": 26.0, "ωB97M(2)": 26.5}, {"member": "Al(iBu)3", "note": "It's within the check. The dimer is bridged by 2 iBu.", "ωB97M-V": 72.1, "PBE0-D3(BJ)": 78.0, "r²SCAN-D4": 72.7, "ωB97M(2)": 62.8}, {"member": "Ga(iBu)3", "note": "It's within the check. The lowest dimer found is a loose pair, with no bonded bridge.", "ωB97M-V": 32.2, "PBE0-D3(BJ)": 30.6, "r²SCAN-D4": 27.5, "ωB97M(2)": 27.5}, {"member": "In(iBu)3", "note": "It's within the check. The lowest dimer found is only partly bridged, by contacts that are longer than usual bonds.", "ωB97M-V": 54.9, "PBE0-D3(BJ)": 47.6, "r²SCAN-D4": 47.6, "ωB97M(2)": 49.7}], "agreement": {"margin": 4.0, "all methods": {"on_each_member's_sign": {"agree": 7, "disagree": 0}, "on_each_pair's_order": {"agree": 19, "disagree": 0, "too_close_to_tell": 2}}, "PBE0-D3(BJ) against ωB97M-V": {"on_each_member's_sign": {"agree": 7, "disagree": 0}, "on_each_pair's_order": {"agree": 20, "disagree": 0, "too_close_to_tell": 1}, "mean_difference": -3.64, "mean_absolute_difference_as_percent_of_the_mean_size": 4.9, "mean_absolute_difference_in_changes_between_members_as_percent_of_their_mean_size": 8.6}, "r²SCAN-D4 against ωB97M-V": {"on_each_member's_sign": {"agree": 7, "disagree": 0}, "on_each_pair's_order": {"agree": 20, "disagree": 0, "too_close_to_tell": 1}, "mean_difference": -9.51, "mean_absolute_difference_as_percent_of_the_mean_size": 8.9, "mean_absolute_difference_in_changes_between_members_as_percent_of_their_mean_size": 10.4}, "ωB97M(2) against ωB97M-V": {"on_each_member's_sign": {"agree": 7, "disagree": 0}, "on_each_pair's_order": {"agree": 19, "disagree": 0, "too_close_to_tell": 2}, "mean_difference": -2.87, "mean_absolute_difference_as_percent_of_the_mean_size": 4.3, "mean_absolute_difference_in_changes_between_members_as_percent_of_their_mean_size": 6.3}}}]}